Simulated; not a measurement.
{"formula": "BaSrMgAsP", "space_group": "Cmc2_1", "property": "Seebeck coefficient against doping and temperature", "of": {"carriers": "holes"}, "method": {"name": "Boltzmann equation at a constant relaxation time, on HSE06's bands with spin–orbit coupling, as our own script fitted them to its levels and r²SCAN's", "program": "The DFT code and BoltzTraP2 26.3.1", "known_error": "In our only tests with gaps over 1 eV in r²SCAN, on three oxides and TiCoSb, whose gaps reach 2.2 eV, it fell short of all 14 measured coefficients, typically by a third. Our checks add no k-points between the lines that a note describes, so a value can occasionally be off by several times what they show, above all where many bands cross near an edge, as in a supercell."}, "notes": ["Each mass is that of one parabolic band with as many holes and the same conductivity or Seebeck coefficient.", "The values without an axis are for grains of all orientations side by side.", "While one sign of carrier conducts, the coefficient depends on how the relaxation time changes with energy, and not on its length. The second set of values has scattering in proportion to the density of states, which in doped crystals missed measurements by more, nearly always falling short, and sometimes had the wrong sign.", "The highest power factor is sought among the dopings of 10¹⁷ to 10²¹ per cm³ that give the coefficient the carriers' own sign, and leave the Fermi level within 0.5 eV of the gap.", "Doping only moves the Fermi level in the static crystal's bands, which is crude at 10²¹ per cm³. Phonon drag and polarons are left out, and whether the crystal can be so doped or so heated isn't calculated.", "The remaining notes are on the crystal's structure and ground state.", "The gap in r²SCAN+rVV10 is typically 20 to 30% too narrow, by our tests."], "values": {"net_doping_per_cm3": [1e+18, 1e+19, 1e+20, 1e+21], "seebeck_coefficient_microvolt_per_K": {"300 K": [472, 283, 135, 40], "600 K": [599, 402, 219, 79], "900 K": [664, 466, 274, 111]}, "seebeck_coefficient_with_scattering_by_density_of_states_microvolt_per_K": {"300 K": [385, 194, 63, 9], "600 K": [503, 307, 135, 25], "900 K": [573, 376, 190, 46]}, "seebeck_coefficient_by_axis_microvolt_per_K": {"a": {"300 K": [471, 280, 130, 42], "600 K": [595, 398, 216, 84], "900 K": [664, 467, 276, 119]}, "b": {"300 K": [459, 269, 124, 46], "600 K": [590, 394, 215, 96], "900 K": [669, 471, 282, 132]}, "c": {"300 K": [481, 293, 148, 36], "600 K": [607, 411, 224, 65], "900 K": [661, 463, 268, 90]}}, "conductivity_over_relaxation_time_1e18_per_ohm_m_s": {"300 K": [0.041, 0.4, 3.5, 26], "600 K": [0.034, 0.33, 3.2, 24], "900 K": [0.029, 0.29, 2.8, 22]}, "conductivity_over_relaxation_time_by_axis_1e18_per_ohm_m_s": {"a": {"300 K": [0.063, 0.62, 5.3, 37], "600 K": [0.051, 0.5, 4.7, 35], "900 K": [0.043, 0.43, 4.1, 33]}, "b": {"300 K": [0.019, 0.18, 1.5, 9.9], "600 K": [0.014, 0.14, 1.3, 10], "900 K": [0.012, 0.12, 1.2, 9.7]}, "c": {"300 K": [0.04, 0.39, 3.8, 30], "600 K": [0.036, 0.36, 3.5, 27], "900 K": [0.031, 0.31, 3.1, 23]}}, "undoped_seebeck_coefficient_microvolt_per_K": {"900 K": -344}, "undoped_seebeck_coefficient_with_scattering_by_density_of_states_microvolt_per_K": {"900 K": -709}, "undoped_seebeck_coefficient_by_axis_microvolt_per_K": {"a": {"900 K": -484}, "b": {"900 K": -297}, "c": {"900 K": 2}}, "undoped_conductivity_over_relaxation_time_1e18_per_ohm_m_s": {"900 K": 0.00052}, "undoped_conductivity_over_relaxation_time_by_axis_1e18_per_ohm_m_s": {"a": {"900 K": 0.00099}, "b": {"900 K": 0.00021}, "c": {"900 K": 0.00037}}, "undoped_carriers_of_each_sign_per_cm3": {"900 K": 5600000000000000.0}, "fermi_level_below_the_valence_band_top_eV": {"300 K": [-0.07, -0.01, 0.08, 0.27], "600 K": [-0.22, -0.1, 0.04, 0.26], "900 K": [-0.39, -0.21, -0.02, 0.23]}, "conductivity_mass_in_electron_masses": {"300 K": [0.69, 0.71, 0.8, 1.1], "600 K": [0.84, 0.84, 0.89, 1.2], "900 K": [0.98, 0.98, 1.0, 1.3]}, "seebeck_mass_in_electron_masses": {"300 K": [0.85, 0.89, 1.1, 1.3], "600 K": [1.1, 1.1, 1.2, 1.4], "900 K": [1.2, 1.3, 1.3, 1.4]}, "highest_power_factor_over_relaxation_time_1e10_W_per_m_K2_s": {"300 K": 6.8, "600 K": 18, "900 K": 29}, "doping_at_that_power_factor_per_cm3": {"300 K": 2e+20, "600 K": 3e+20, "900 K": 5e+20}, "seebeck_coefficient_at_that_power_factor_microvolt_per_K": {"300 K": 108, "600 K": 139, "900 K": 154}, "gap_of_these_bands_eV": 1.5}, "structure": {"cell": {"a": 4.463, "b": 17.176, "c": 7.645}, "sites": [["Ba", "4a", 0, 0.2064, 0], ["Sr", "4a", 0, 0.0351, 0.3307], ["Mg", "4a", 0, 0.4073, 0.1768], ["As", "4a", 0, 0.442, 0.5344], ["P", "4a", 0, 0.1624, 0.5974]], "relaxed_in": "r²SCAN+rVV10", "starting_structure": "a calculated one from the Open Quantum Materials Database"}, "ground_state": {"method": "r²SCAN+rVV10", "program": "dft", "energy_above_hull_meV_per_atom": 0, "magnetic_order": "none"}, "notes_on_the_results": {"notes": ["The bands are r²SCAN's, corrected by a fit to HSE06's own levels at 54 k-points. Near the edges the fit misses a point that is left out of it by about 6 meV, on average.", "The bands have a gap of 1.50 eV, against a gap of 1.23 eV in r²SCAN with spin–orbit coupling.", "Within 0.3 eV of their top, the valence bands have maxima at Γ (one valley) and at Γ (one valley, 0.11 eV lower).", "The sums count the calculated bands' states within 1.2 eV of the band edges, with BoltzTraP2's limit on the Fermi function's argument (fd._FD_XMAX) set to 60. For the second set, our script finds the mean squared velocity at each energy in bins of 0.005 meV, on up to eight randomly shifted k-meshes.", "BoltzTraP2 interpolated the bands from 309 k-points that symmetry leaves distinct, and misses further points near the edges by about 2 meV. The crystal's lattice planes lie up to 8.6 Å apart, so each k-point near a band edge was put on a line of 16 across the zone, at right angles to those planes. As a check, the sums were repeated with lines of half as many, and with a Fourier series that is smoother from one line to the next, each time with other random shifts. That changes the given tables of Seebeck coefficients and conductivities by 1% or less, with a coefficient's size taken as at least 86 μV/K and at most 500.", "The undoped values hang on the gap, and the coefficient above all on the assumption that electrons and holes have the same relaxation time. At 900 K they hold only for a perfect crystal, since a real one's defects can outnumber so few carriers. At 300 and 600 K so few carriers cross the gap that they aren't given."]}, "run_times": {"this_property": ["r²SCAN single point, 2 runs (10 atoms): 9 s (45 k-points) and 21 s (160 k-points) on 4 vCPUs (AMD EPYC).", "r²SCAN single point with band energies, 2 runs (10 atoms, 45 k-points): 13 s (bands at 8 k-points) and 21 s (bands at 62 k-points) on 4 vCPUs (AMD EPYC).", "r²SCAN+SOC single point with band energies, 6 runs (10 atoms, 45 k-points): from 10 s (bands at 12 k-points) to 41 s (bands at 80 k-points) on 16 vCPUs, summing to 2.4 min.", "Gaussian-process model of a hybrid's correction to the bands, 4 runs: 1 to 3 s each on 4 vCPUs (AMD EPYC), summing to 7 s.", "HSE06+SOC single point with band energies, 4 runs (10 atoms, 36 k-points, light settings): from 3.4 min to 5.9 min (both of those: bands at 9 k-points) on 16 vCPUs (Intel Xeon), summing to 18 min.", "r²SCAN+SOC single point with band energies (10 atoms, 45 k-points, bands at 127 k-points): 2.1 min on 16 vCPUs (Intel Xeon).", "BoltzTraP2, band interpolation and Boltzmann transport, 3 runs (10 atoms, 18 bands): from 29 s to 39 s (both of those: 309 irreducible k-points) on 4 vCPUs (AMD EPYC), summing to 1.7 min.", "BoltzTraP2, band interpolation and search for valleys (10 atoms, 18 bands, 188 irreducible k-points): 7 s on 4 vCPUs (AMD EPYC).", "Together these used 6.1 vCPU-hours."]}}